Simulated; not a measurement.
{"formula": "Mg15Cu", "space_group": "P-6m2", "property": "plasma frequency and Fermi velocity", "method": {"name": "r²SCAN", "program": "The DFT code and BoltzTraP2 26.3.1", "known_error": "In our tests on 28 metals, its plasma frequencies missed the measured ones by 13% in the median and were mostly too high, most of all in the magnets Fe and FeSn, at 1.7 and 2.6 times the measured."}, "notes": ["BoltzTraP2 interpolated the bands from 2254 irreducible k-points. The sums over the Fermi surface are at 300 K, without spin–orbit coupling. The plasma frequency is Drude's, unscreened. All electrons are taken to have one mean free path λ, which isn't calculated. Correlations that make electrons heavier are left out."], "structure": {"cell": {"a": 6.275, "c": 10.093}, "sites": [["Mg", "1a", 0, 0, 0], ["Mg", "2h", "1/3", "2/3", 0.2464], ["Mg", "3j", 0.5018, 0.4982, 0], ["Mg", "3k", 0.4975, 0.5025, 0.5], ["Mg", "6n", 0.837, 0.163, 0.2602], ["Cu", "1b", 0, 0, 0.5]], "relaxed_in": "r²SCAN", "starting_structure": "a calculated one from the Materials Project"}, "values": {"plasma_frequency_eV": 5.89, "rms_fermi_velocity_1e5_m_per_s": 8.99, "resistivity_times_mean_free_path_1e-16_ohm_m2": 13.8, "lowest_plasma_frequency_eV": 5.83, "highest_plasma_frequency_eV": 6.0, "resistivity_times_mean_free_path_along_best_axis_1e-16_ohm_m2": 13.2, "resistivity_times_mean_free_path_along_worst_axis_1e-16_ohm_m2": 14.1}, "ground_state": {"method": "r²SCAN", "program": "dft", "energy_above_hull_meV_per_atom": 41, "magnetic_order": "none"}, "notes_on_the_results": {"notes": ["The plasma frequency is 5.83 eV in the ab plane and 6.00 along c, with a root mean square of 5.89. On their own k-mesh, these sums have 0.35 states per eV and atom at the Fermi level.", "The resistivity times λ is 14.1 × 10⁻¹⁶ Ω m² in the ab plane and 13.2 along c, with a harmonic mean of 13.8."]}, "run_times": {"this_property": ["r²SCAN single point with band energies, 12 runs (16 atoms, 196 k-points): from 17 s (bands at 64 k-points) to 2.3 min (bands at 850 k-points) on 16 vCPUs, summing to 10 min.", "BoltzTraP2, band interpolation and Boltzmann transport, 6 runs (16 atoms): from 9 s (13 bands, 30 irreducible k-points) to 62 s (13 bands, 2,254 irreducible k-points) on 4 vCPUs (Intel Xeon), summing to 2.4 min.", "Together these used 2.9 vCPU-hours."]}}